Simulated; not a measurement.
{"formula": "C8H7BrO3", "space_group": "P2_1/c", "property": "orbital make-up of the electronic states", "method": {"name": "r²SCAN+rVV10, with Löwdin's projections of the states", "program": "our DFT code", "known_error": "In our tests on 61 crystals, our DFT code and VASP agreed within 0.05 eV on a centre and 1 point on a share nine times in ten, but another choice of orbitals often changes a share by 10 to 60% of itself, and typically moves a centre by 0.1 eV, or by 0.3 for an early metal's d and 0.7 for a metal's p."}, "notes": ["Our DFT code projects the states on free atoms' orbitals, made orthogonal by Löwdin's method, and our own script averages over energy, so counts and shares are approximate.", "A shell's centre is the mean energy of the middle 80% of its filled states, over all its element's atoms, and its marks are the means around their 10% and 90% points. Its count includes its share of the bonds, so a formally empty shell has one too.", "Energies are from the valence-band top, and states are counted down to −12 eV. A shell may have gaps between its marks, so its centre is a mean and needn't be a level. Weight in a distant band can pull a mark far out, and the centre too.", "The shares of the highest filled and the lowest empty state are means over any states that are degenerate with them. Those within 0.3 eV can differ, since a flatter band nearby can outweigh that state.", "The rest of the states lies in shells that aren't named, such as most elements' outer s, or in no orbital, as between the atoms.", "These states are calculated without spin–orbit coupling, which would split Br 4p.", "The remaining notes are on the crystal's structure and ground state.", "In a crystal of molecules, the gap in r²SCAN+rVV10 was typically 35 to 45% narrower than by G₀W₀ in our tests."], "caution": "Some of these results are doubtful; see the notes after them.", "values": {"filled_shells": {"C 2p": {"electrons_per_atom": 2.6, "centre_eV": -5.25, "lower_mark_eV": -9.6, "upper_mark_eV": -1.3}, "H 1s": {"electrons_per_atom": 0.6, "centre_eV": -5.93, "lower_mark_eV": -10.1, "upper_mark_eV": -3.1}, "O 2p": {"electrons_per_atom": 4.5, "centre_eV": -4.51, "lower_mark_eV": -8.6, "upper_mark_eV": -1.6}, "Br 4p": {"electrons_per_atom": 5.0, "centre_eV": -2.49, "lower_mark_eV": -5.7, "upper_mark_eV": -1.0}}, "shares_within_0.3_eV_of_the_valence_band_top_percent": {"C 2p": 60, "O 2p": 23, "Br 4p": 16, "the rest": 1}, "shares_within_0.3_eV_of_the_conduction_band_bottom_percent": {"C 2p": 75, "O 2p": 17, "Br 4p": 3, "H 1s": 1, "the rest": 4}, "shares_of_the_highest_filled_state_percent": {"C 2p": 53, "Br 4p": 26, "O 2p": 20, "the rest": 1}, "shares_of_the_lowest_empty_state_percent": {"C 2p": 73, "O 2p": 17, "Br 4p": 3, "H 1s": 2, "the rest": 5}}, "structure": {"cell": {"a": 10.555, "b": 6.234, "c": 12.008, "beta": 99.32}, "sites": [["C", "4e", 0.098, 0.2137, 0.0746], ["C", "4e", 0.1564, 0.1076, 0.5369], ["C", "4e", 0.1618, 0.0938, 0.1635], ["C", "4e", 0.2788, 0.0481, 0.5901], ["C", "4e", 0.286, 0.1473, 0.2167], ["C", "4e", 0.317, 0.5545, 0.4334], ["C", "4e", 0.3437, 0.1711, 0.6785], ["C", "4e", 0.34, 0.6469, 0.0538], ["H", "4e", 0.0018, 0.169, 0.0358], ["H", "4e", 0.1078, 0.0155, 0.4664], ["H", "4e", 0.2378, 0.0227, 0.8791], ["H", "4e", 0.3623, 0.0546, 0.9987], ["H", "4e", 0.3879, 0.6135, 0.3843], ["H", "4e", 0.4243, 0.0896, 0.3397], ["H", "4e", 0.4391, 0.1261, 0.7198], ["O", "4e", 0.2603, 0.7339, 0.4829], ["O", "4e", 0.3428, 0.0241, 0.3017], ["O", "4e", 0.4523, 0.6992, 0.0845], ["Br", "4e", 0.0793, 0.6457, 0.7164]], "relaxed_in": "r²SCAN+rVV10", "starting_structure": "a measured one from the Crystallography Open Database"}, "ground_state": {"method": "r²SCAN+rVV10", "program": "our DFT code", "energy_above_hull_meV_per_atom": 240, "magnetic_order": "none"}, "notes_on_the_results": {"notes": ["What a shell has below the lowest energy that is counted, as in the 2s bands of N, O and F, is left out, so its count can be short. That limit may run through a band here, so the marks and centres of H 1s may depend on it.", "The remaining notes are on the crystal's structure and ground state.", "Its volume ends 7% smaller than in the measured structure from which it began. The calculation leaves out thermal and zero-point expansion."]}, "run_times": {"this_property": ["Our DFT code, r²SCAN+rVV10 single point with density of states (76 atoms, 36 k-points, 270-point k-mesh for the density of states): 3.1 min on 16 vCPUs (Intel Xeon)."]}}